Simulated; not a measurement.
{"formula": "LaPd2Cu3", "space_group": "Cmmm", "property": "relaxed structure and formation energy", "method": {"name": "r²SCAN", "program": "dft", "known_error": "On alloys and other crystals with few anions or none in our tests, it missed measured formation enthalpies by 0.05 eV per atom and volumes by 1.5% on average. Its competing phases and elements may have used one too. Put on one zero, their energies agreed within 0.13 meV per atom in nine of ten, but about one magnetic run in fifty ended in another state."}, "notes": ["A learned potential took the relaxation's first steps, and DFT finished it. No distortion of lower symmetry was looked for, except any that an order of spins or orbitals brings, so the crystal may be unstable against one.", "The hull is built from a list of measured and predicted phases of these elements, in the same method. Most of those were relaxed by a learned potential and then loosely by DFT, which in a few left the potential's cell as it was.", "In our tests the cohesive energies of 22 transition metals missed by 0.4 eV per atom on average, and a compound carries its elements' errors in proportion.", "The states at the Fermi level are averaged over about 0.1 eV.", "A label such as Cu1 counts that element's sites, in the structure's order.", "The formation energy is relative to double hcp La, fcc Pd (ferromagnetic in r²SCAN, unlike the real metal; the moments lower it by about 10 meV per atom) and fcc Cu."], "structure": {"cell": {"a": 5.524, "b": 8.809, "c": 4.075}, "sites": [["La", "2a", 0, 0, 0], ["Pd", "4f", 0.25, 0.25, 0.5], ["Cu", "2c", 0.5, 0, 0.5], ["Cu", "4i", 0, 0.3471, 0]], "relaxed_in": "r²SCAN", "before_relaxation": {"source": "a guess, made by putting other elements into another crystal's structure, and relaxing or resizing it with learned potentials", "space_group": "Cmmm", "cell": {"a": 5.528, "b": 8.757, "c": 4.066}, "sites": [["La", "2a", 0, 0, 0], ["Pd", "4f", 0.25, 0.25, 0.5], ["Cu", "2c", 0.5, 0, 0.5], ["Cu", "4i", 0, 0.3478, 0]]}}, "values": {"formation_energy_eV_per_atom": -0.465, "energy_above_hull_meV_per_atom": 0, "cohesive_energy_eV_per_atom": 4.43, "band_gap_eV": 0.0, "states_at_fermi_level_per_eV_per_atom": 0.33, "unenhanced_sommerfeld_coefficient_mJ_per_K2_per_mol_of_atoms": 0.77, "density_g_per_cm3": 9.08, "volume_Å3_per_atom": 16.52, "magnetic_order": "none", "dimensions_of_bonding": 3, "is_polar": false, "nearest_neighbours_Å": {"Cu–Cu": 2.44, "Pd–Cu": 2.6, "La–Cu": 3.06}, "neighbours": {"La": "10 Cu (2 at 3.06, 4 at 3.07 and 4 at 3.43 Å) and 8 Pd at 3.30 Å", "Pd": "6 Cu (2 at 2.60 and 4 at 2.61 Å), 2 Pd at 2.76 Å and 4 La at 3.30 Å [distorted icosahedron]", "Cu1": "4 Cu at 2.44 Å, 4 Pd at 2.60 Å and 4 La at 3.43 Å [icosahedron]", "Cu2": "3 Cu (2 at 2.44 and 1 at 2.69 Å), 4 Pd at 2.61 Å and 3 La (1 at 3.06 and 2 at 3.07 Å)"}, "lowest_mixture_of_other_formulas": [{"formula": "La2Pd3Cu7", "space_group": "P2/m", "share_of_atoms": 0.667, "formation_energy_eV_per_atom": -0.393, "structure_is_from": "our own calculations"}, {"formula": "La4Pd12Cu", "space_group": "Im-3m", "share_of_atoms": 0.236, "formation_energy_eV_per_atom": -0.788, "structure_is_by_analogy": true}, {"formula": "Cu", "share_of_atoms": 0.097}], "energy_above_that_mixture_meV_per_atom": -17}, "notes_on_the_results": {"notes": ["Another structure of this formula, one built by analogy with a form of LaNi₂Cu₃, in space group P6/mmm, lies 21 meV per atom above the crystal.", "The relaxed crystal is itself among the listed phases, one built by analogy with a form of LaCu₃Al₂.", "No lower state came from starting with parallel spins."]}, "run_times": {"relaxation_and_ground_state": ["The learned potential PET-MAD, first guess at the structure, which DFT may not use (6 atoms): 12 s on 4 vCPUs (AMD EPYC).", "r²SCAN single point, 5 runs (6 atoms): from 8 s (90 k-points, spin-polarised) to 20 s (864 k-points) on 4 vCPUs (AMD EPYC), summing to 71 s.", "r²SCAN relaxation (6 atoms, 441 k-points, 5 steps): 19 s on 4 vCPUs (AMD EPYC).", "r²SCAN relaxation (6 atoms, 864 k-points, 4 steps): 12 s on 16 vCPUs (AMD EPYC).", "r²SCAN single point with band energies (6 atoms, 420 k-points, bands at 347 k-points): 15 s on 16 vCPUs (AMD EPYC).", "Together these used 14 vCPU-minutes."]}}